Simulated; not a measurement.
{"formula": "Ba8RhIr2", "space_group": "C2/m", "property": "magnetic ground state among collinear orders", "method": {"name": "r²SCAN+rVV10", "program": "dft", "known_error": "On metals with no moment on V to Ni or in an f shell in our tests, it told rightly whether a magnet has a net moment or is an antiferromagnet in 4 of 7, gave moments to 7 of 18 that have no magnetic order, and made weak magnets' moments several times too large. Its competing phases and elements may have used any of our builds. Put on one zero, their energies agreed within 0.13 meV per atom in nine of ten, but about one magnetic run in fifty ended in another state."}, "notes": ["The moments are spins alone, and a site's is that within a sphere whose radius is about 0.4 of its atom's shortest bond.", "The values with spin–orbit coupling rest on a further run, with no atom moved and the spins started along c. All the others leave it out."], "caution": "Some of these results are doubtful; see the notes after them.", "structure": {"cell": {"a": 14.428, "b": 9.089, "c": 7.594, "beta": 93.07}, "sites": [["Ba", "4i", 0.1353, 0, 0.2981], ["Ba", "4i", 0.3842, 0, 0.705], ["Ba", "8j", 0.1332, 0.2315, 0.8334], ["Rh", "2a", 0, 0, 0], ["Ir", "4i", 0.2727, 0, 0.9895]], "relaxed_in": "r²SCAN+rVV10", "starting_structure": "a calculated one from the Alexandria database"}, "values": {"magnetic_order": "ferromagnetic", "kind_of_order_is_decided_in_this_method": false, "net_moment_μB_per_formula_unit": 0.71, "magnetisation_T": 0.017, "site_moments_μB": {"Rh": 0.08}, "spin_polarisation_at_fermi_level_percent": -8, "with_spin_orbit": {"net_spin_moment_μB_per_formula_unit": 0.69}, "without_it_on_the_same_k_points": {"net_spin_moment_μB_per_formula_unit": 0.7}, "list_of_orders": [{"order": "parallel spins", "energy_meV_per_magnetic_atom": 0}, {"order": "no moments", "energy_meV_per_magnetic_atom": 10.0}]}, "ground_state": {"method": "r²SCAN+rVV10", "program": "dft", "energy_above_hull_meV_per_atom": 71}, "notes_on_the_results": {"notes": ["By their coarse meshes of k-points, the list's energies can be several meV off.", "The polarisation is averaged over about 0.1 eV, and is negative since it favours the minority spin.", "The magnetic order is undecided, since no order with opposed spins was tried. The values are for parallel spins. DFT often gives a metal weak moments that the real one lacks, so this one's may not be real.", "This is the lowest state found from two collinear starts. The list's distances and energies, per Rh, are from rougher runs with fewer k-points, on the structure relaxed from parallel spins. With the two compared states relaxed and with the full k-points, the best other state lies 10.5 meV per Rh higher. Most of the moment lies outside the spheres of the atoms that count as magnetic, so these energies aren't couplings between those atoms' spins."]}}